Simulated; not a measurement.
{"property": "core-level binding energies and their shifts (XPS)", "surface": "amorphous InGaZnO₄ with 6.9 OH per nm²", "species": "AlMe3 (trimethylaluminium), adsorbed whole. Its Al is bonded to 1 O of the surface.", "structure_from": "r²SCAN+rVV10 in our DFT code relaxed it, after a search with a learned potential. It's the lowest structure found in which the adsorbate stays whole, but the search also met a lower product of a reaction. In that functional it lies at -1.85 eV from the clean slab and the free adsorbate.", "series": ["Core levels after adsorption of the methylaluminium chlorides on amorphous InGaZnO₄ with 6.9 OH per nm², changing the number of Cl", "Core levels after adsorption of compounds of Al on amorphous InGaZnO₄ with 6.9 OH per nm², changing the ligands", "Core levels after adsorption of AlMe3 on hydroxylated amorphous oxides, changing the oxide"], "slab": "The slab was cut from a glass that the learned potential PET-MAD-S 1.6 quenched from the melt, and that r²SCAN+rVV10 relaxed to zero stress. Its lower part is held, and carries three split water molecules. That potential placed the water, and annealed the slab, and r²SCAN+rVV10 then chose among several forms. Here its cell has 55 O, 12 Zn, 12 In, 12 Ga, 23 H, Al and 3 C in all, on 1.16 nm², which makes 0.86 of the added species per nm². This is one patch of 1.2 nm² of one glass, whose sites differ from each other and from other patches'. The clean face is metastable, as a rearranged form of a slab of 105 atoms lies about 0.4 eV lower in r²SCAN+rVV10.", "definition": "A binding energy is the energy that takes one electron out of that atom's core shell, with the other electrons relaxed and the nuclei held, as in the main line of an X-ray photoelectron spectrum (XPS). It counts from the clean face's vacuum level, with the substrate's own lines held where they are on the clean face, as spectra are aligned in practice. A measured spectrum counts from the sample's Fermi level, and so lies several eV lower, so it's the distances between the lines here, the substrate's included, that compare with one. A shift is this line less the other, so that a positive one is a higher binding energy. Its initial-state part is the change in the depth of the shell's Kohn–Sham level without a hole, and its final-state part is the rest, which is negative where the hole is better screened. Satellites, multiplets and vibrations are left out.", "method": "Plane-wave PAW DFT in VASP 6.6.1, in r²SCAN, HSE06 and PBEsol, all on that one structure, with a cutoff of 450 eV, real-space projectors, Gaussian smearing of 0.05 eV, the Γ point, and the Coulomb kernel cut off across the vacuum. The PAW files are O, Zn, In_d, Ga_d, H, Al_GW and C. Each energy is the difference of two self-consistent total energies, with and without the hole (ΔSCF). The hole is spherical and has no spin, and the rest of the core is frozen. The runs have no spin. The electron leaves the slab. Our own classical correction turns the thin slab, with a hole in every cell, into a thick solid with one hole. It treats the hole as a charge in a layered dielectric (after Komsa and Pasquarello, Phys. Rev. Lett. 110, 095505, 2013), whose permittivity is the slab's own answer to a field in r²SCAN. With a hole the bands' fillings are held, with few or no empty bands, so VASP's warnings of too few bands and of their order are expected. The energy is minimised until a step gains under 3 meV, or for at most 16 steps (twice, if those still gain over 30), in PBEsol from the ground state's orbitals, and then in each other functional from the last one's. That aims at the state which grows out of the ground state, though where the hole pulls an empty level down, electrons can drift into it. Charges are Bader's, from critic2, and count the hole's own. They're only a rough guide to a shift, since a hole makes its atom's basin swell, and the border between two atoms of one element moves easily. So a species' gain of Bader electrons overstates what the hole draws from the slab, most of all where its atom is bonded to the surface. A bond here is a distance within about 0.4 Å of the sum of two covalent radii.", "scale": "The calculation gives only differences, so each functional is made to match one measured line of each element, which no shift depends on: Al 2p3/2 at 72.7 eV from the Fermi level in aluminium (as given by Preobrajenski et al., 2021), with HSE06 made to match r²SCAN on AlCl3 gas instead; C 1s at 290.84 eV in CH4 gas (as given by Wang and Chong, 2025); O 1s at 539.9 eV in H2O gas (as given by Ozaki et al., 2016); Ga 2p3/2 at 1116.4 eV from the Fermi level in gallium (as given by the X-Ray Data Booklet), with HSE06 made to match r²SCAN on GaMe3 gas instead; In 3d5/2 at 443.9 eV from the Fermi level in indium (as given by the X-Ray Data Booklet), with HSE06 made to match r²SCAN on InMe3 gas instead; Zn 2p3/2 at 1021.8 eV from the Fermi level in zinc (as given by the X-Ray Data Booklet), with HSE06 made to match r²SCAN on ZnMe2 gas instead. ", "known_errors": "Our lab check was on OH, water and small molecules on oxides, half of them on TiO₂. r²SCAN missed 14 measured shifts between two lines of one element in one sample by 0.30 eV on average, or 11% of their mean size (HSE06 by 0.31 eV and PBEsol by 0.29 eV), and by 1.1 at most, and had the right sign in 14 of the 14 of 0.2 eV or more. It missed 4 distances between lines of unlike elements by 0.34 eV on average, or 0.16% (HSE06 by 0.26 eV and PBEsol by 0.53 eV), and by 0.5 at most. That met our own marks. It had no case like this one, with such a species on this sort of substrate, so these values' errors may be larger. The scale of Al, Ga, In and Zn is set in a metallic crystal, and carries over to other materials less well. On such scales r²SCAN's binding energies of gases were off from measurements by -0.1 to +0.1 eV for Sn, -1.2 to -0.3 eV for Ti, -1.1 to -0.3 eV for Cr, +0.3 to +0.4 eV for Fe and +0.2 to +0.9 eV for Co (at most 0.3%), and no other element was tested. A distance between such a line and another element's has that error too, and shifts between like compounds should be surer. On the molecules by which we chose the PAW files, r²SCAN's shifts differed on average from those of all-electron PySCF, whose whole core relaxes, by 0.15 eV for Al (6%; 6 molecules; 0.09 eV in the final-state part alone), 0.05 eV for C (1%; 10 molecules; 0.03 eV in the final-state part alone), 0.03 eV for O (2%; 8 molecules; 0.05 eV in the final-state part alone), 0.04 eV for Ga (2%; 4 molecules; 0.29 eV in the final-state part alone), 0.04 eV for In (2%; 3 molecules; 0.08 eV in the final-state part alone) and 0.14 eV for Zn (6%; 3 molecules; 0.29 eV in the final-state part alone). In tests on a few insulators and semiconductors, a line moved by 0.03 eV on average and 0.16 at most with the holes twice as far apart, at the same coverage (21 holes, in PBEsol); by 0.03 eV on average and 0.10 at most with a thicker slab (9 holes, in PBEsol); by 0.01 eV on average and 0.08 at most with a finer k-mesh (15 holes, in PBEsol); by 0.03 eV on average and 0.13 at most with a cutoff of 600 eV and exact projectors (9 holes, in r²SCAN). Between our thin slabs of one compound, the distance of the substrate's own lines from each other varies by up to about 0.4 eV (0.7 in SrTiO₃). No shift of a surface species from a free molecule was checked against measurements, and such a one also has the error of the face's vacuum level. The lines are for this coverage, and include the field of the species in the other cells. In three PBEsol tests outside metals, a quarter of the coverage moved a line by 0.14 to 0.37 eV, or 14 to 27% of the species' change to the vacuum level. A line also depends on its structure: bonds 0.02 Å shorter moved one molecule's Hf 4f by 0.22 eV.", "substrate": {"about": "Its own lines are of a hole on one atom near the clean slab's middle, which is only 5 Å under its outermost atoms, moved by their initial-state shifts to the mean of that element's atoms there.", "binding_energy_eV": {"In 3d5/2": {"r²SCAN": 448.97, "HSE06": 449.05, "PBEsol": 448.82}, "Ga 2p3/2": {"r²SCAN": 1121.72, "HSE06": 1121.84, "PBEsol": 1121.49}, "Zn 2p3/2": {"r²SCAN": 1025.85, "HSE06": 1025.97, "PBEsol": 1025.75}, "O 1s": {"r²SCAN": 534.55, "HSE06": 534.54, "PBEsol": 534.64}}, "standard_deviation_of_those_atoms'_levels_in_r²SCAN_eV": {"In": 0.35, "Ga": 0.36, "Zn": 0.21, "O": 0.43}, "electronic_permittivity_in_the_slab's_middle_in_r²SCAN": 4.0, "change_of_the_vacuum_level_from_the_clean_face's_in_r²SCAN_eV": 0.57}, "lines": [{"line": "Al 2p3/2", "atom": "Al1", "which_is": "Al in AlMe3, bonded to 3 C, and to O of the surface", "atoms_like_it_with_itself": 1, "bond_lengths_ang": {"C": [1.97, 1.99, 2.0], "surface O": [1.89]}, "height_over_the_clean_face's_outermost_heavy_atom_ang": 1.6, "binding_energy_eV": {"r²SCAN": 77.0, "HSE06": 76.96, "PBEsol": 76.9}, "shifts": [{"from": "free AlMe3's Al bonded to 3 C", "eV": {"r²SCAN": -2.34, "HSE06": -2.34, "PBEsol": -2.42}, "initial-state_part_in_r²SCAN_eV": -1.15, "final-state_part_in_r²SCAN_eV": -1.19}], "in_r²SCAN": {"bader_charge_without_and_with_the_hole_e": [2.32, 2.44], "species'_gain_of_bader_electrons_with_the_hole": 0.15, "correction_for_the_hole's_images_already_included_eV": 3.17}}, {"line": "C 1s", "atom": "C2", "which_is": "C in AlMe3, bonded to 3 H and Al", "atoms_like_it_with_itself": 1, "bond_lengths_ang": {"H": [1.09, 1.1, 1.1], "Al": [1.97]}, "height_over_the_clean_face's_outermost_heavy_atom_ang": 3.1, "binding_energy_eV": {"r²SCAN": 287.68, "HSE06": 287.74, "PBEsol": 287.74}, "shifts": [{"from": "free AlMe3's C bonded to 3 H and Al", "eV": {"r²SCAN": -1.78, "HSE06": -1.74, "PBEsol": -1.81}, "initial-state_part_in_r²SCAN_eV": -0.99, "final-state_part_in_r²SCAN_eV": -0.79}], "in_r²SCAN": {"bader_charge_without_and_with_the_hole_e": [-0.68, -1.32], "species'_gain_of_bader_electrons_with_the_hole": 0.08, "correction_for_the_hole's_images_already_included_eV": 3.4}}, {"line": "C 1s", "atom": "C3", "which_is": "C in AlMe3, bonded to 3 H and Al", "atoms_like_it_with_itself": 2, "bond_lengths_ang": {"H": [1.1, 1.1, 1.1], "Al": [2.0]}, "height_over_the_clean_face's_outermost_heavy_atom_ang": 1.4, "binding_energy_eV": {"r²SCAN": 287.86, "HSE06": 287.92, "PBEsol": 287.9}, "shifts": [{"from": "free AlMe3's C bonded to 3 H and Al", "eV": {"r²SCAN": -1.59, "HSE06": -1.56, "PBEsol": -1.65}, "initial-state_part_in_r²SCAN_eV": -0.5, "final-state_part_in_r²SCAN_eV": -1.09}], "in_r²SCAN": {"bader_charge_without_and_with_the_hole_e": [-0.66, -1.31], "species'_gain_of_bader_electrons_with_the_hole": 0.1, "correction_for_the_hole's_images_already_included_eV": 3.14}}, {"line": "O 1s", "atom": "O4", "which_is": "surface O bonded to H and Ga, and to Al of the species", "atoms_like_it_with_itself": 1, "bond_lengths_ang": {"H": [0.99], "Ga": [1.83], "species Al": [1.89]}, "hydrogen_bonds": ["donated to O, 1.77 Å from the H"], "height_over_the_clean_face's_outermost_heavy_atom_ang": 0.1, "binding_energy_eV": {"r²SCAN": 537.18, "HSE06": 537.19, "PBEsol": 537.11}, "shifts": [{"from": "the substrate's own line", "eV": {"r²SCAN": 2.63, "HSE06": 2.66, "PBEsol": 2.46}, "initial-state_part_in_r²SCAN_eV": 1.17, "final-state_part_in_r²SCAN_eV": 1.46}], "in_r²SCAN": {"bader_charge_without_and_with_the_hole_e": [-1.43, -0.87], "correction_for_the_hole's_images_already_included_eV": 2.94}}], "agreement_of_the_functionals": {"shifts_whose_sign_they_agree_on": 4, "shifts_whose_sign_they_disagree_on": 0, "their_mean_span": "0.11 eV, or 5% of the shifts' mean size"}, "clean_face's_top_atoms'_binding_energies_in_r²SCAN_eV": ["O bonded to H, Ga and In, 2.7 Å deep: 535.99", "O bonded to H, Ga and In, 0.3 Å deep: 537.20", "O bonded to H and Ga, 0.0 Å deep: 536.09", "O bonded to H and Ga, 0.4 Å deep: 536.46", "O bonded to H and 2 Zn, 1.8 Å deep: 536.45", "O bonded to H, In and Zn, 0.5 Å deep: 535.83"], "structure": {"about": "In Å, with z along the outward normal. The atoms with lines are numbered, and the rest of the species and the slab's nearest atoms follow.", "cell_ang": [[10.829, 0.0, 0.0], [0.318, 10.751, 0.0], [0.0, 0.0, 26.0]], "atoms": ["Al1 0.00 0.00 0.00", "C2 -0.30 1.18 1.55", "C3 1.78 -0.91 -0.12", "O4 0.13 1.18 -1.47", "H 0.54 1.86 1.72", "H -0.44 0.61 2.48", "H -1.19 1.80 1.43", "C -1.52 -1.16 -0.56", "H -1.19 -1.72 -1.44", "H -2.36 -0.50 -0.82", "H -1.87 -1.88 0.19", "H 1.90 -1.51 -1.03", "H 2.59 -0.17 -0.07", "H 1.92 -1.59 0.73", "H -0.34 2.05 -1.48", "Ga 1.52 1.21 -2.65", "H -3.02 -1.80 -1.99", "H 4.00 -1.07 -1.15", "O -3.42 -2.06 -2.83", "O -0.85 3.67 -1.96", "O 3.31 1.48 -2.17", "O -0.43 -2.27 -4.06", "O 2.09 -0.28 -3.54", "O 4.66 -1.00 -1.86", "O 1.38 2.70 -3.72", "Ga -2.30 -1.98 -4.31", "Ga 1.38 -1.86 -4.09", "O 2.71 -3.10 -3.65", "H -0.89 4.41 -1.36", "Ga 0.03 3.96 -3.54", "Ga 4.05 0.11 -3.32"]}, "run_times": ["the ground state of a slab in VASP, in PBEsol and then r²SCAN and then HSE06, with its answer to a field (118 atoms): 1,990 s on 16 vCPUs (AMD EPYC).", "a core hole of a slab in VASP, in PBEsol and then r²SCAN and then HSE06, 4 runs (118 atoms): 1,143 to 1,505 s each on 16 vCPUs (AMD EPYC)."]}